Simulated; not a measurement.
{"formula": "KDyP4O12", "space_group": "C2/c", "property": "band gap", "method": {"name": "HSE06, without phonons or spin–orbit coupling", "program": "our DFT code"}, "notes": ["Real 4f levels can lie within the gap, and absorb light below it.", "The remaining notes are on the crystal's structure and ground state.", "Dy is calculated as trivalent, with its 4f electrons held in the core, so their moment and levels are left out. Its PAW file is pslibrary's, regenerated with an added f projector that was set by agreement with VASP."], "structure": {"cell": {"a": 7.808, "b": 12.318, "c": 10.427, "beta": 111.04}, "sites": [["K", "4e", 0, 0.1838, 0.25], ["Dy", "4e", 0, 0.8808, 0.25], ["P", "8f", 0.0427, 0.3283, 0.9976], ["P", "8f", 0.2193, 0.4767, 0.4396], ["O", "8f", 0.0567, 0.2418, 0.601], ["O", "8f", 0.068, 0.4288, 0.9105], ["O", "8f", 0.0982, 0.3707, 0.4324], ["O", "8f", 0.1455, 0.0107, 0.4177], ["O", "8f", 0.2132, 0.3, 0.1146], ["O", "8f", 0.2195, 0.0284, 0.6789]], "relaxed_in": "r²SCAN", "starting_structure": "a measured one from the Crystallography Open Database"}, "values": {"band_gap_eV": 7.47, "gap_type": "direct", "valence_top_at": "Γ", "conduction_bottom_at": "Γ", "least_direct_gap_eV": 7.47}, "ground_state": {"method": "r²SCAN", "program": "our DFT code", "energy_above_hull_meV_per_atom": 0, "band_gap_eV": 6.29, "magnetic_order_without_4f_moments": "none"}, "notes_on_the_results": {"on_the_method": {"known_error": "In our tests on 19 crystals other than halides to which it gave over 6 eV, HSE06 missed the measured gap, mostly an edge of absorption, by 0.65 eV on average, and was usually too narrow."}}, "run_times": {"this_property": ["Our DFT code, HSE06 single point with band energies (36 atoms, 12 k-points, bands at 5 k-points): 19 min on 16 vCPUs (AMD EPYC)."]}}